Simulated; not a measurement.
{"formula": "MgPtSe2", "space_group": "Immm", "property": "Bader charges", "method": {"name": "r²SCAN+rVV10, with Bader's analysis of the density", "program": "our DFT code", "known_error": "In our tests on over 100 crystals, our DFT code's and VASP's mean charges of an element differed by 0.01 e in the median, and by about 0.3 e at most, in perchlorates, where our DFT code's match a calculation with all the electrons."}, "notes": ["A Bader charge is not an oxidation state: in a salt it's usually smaller, and in an alloy it also counts how the atoms share the space.", "Our own script averages the atoms' charges, and gives any maximum of the density on a bond between two like atoms of a non-metal or metalloid to those atoms.", "Electrons between the atoms, as in an electride, count as an atom's unless the density has a maximum there.", "The values leave out spin–orbit coupling."], "caution": "The crystal's structure or ground state is in some doubt; see the notes after the results.", "structure": {"cell": {"a": 3.737, "b": 4.222, "c": 11.44}, "sites": [["Mg", "2a", 0, 0, 0], ["Pt", "2c", 0.5, 0.5, 0], ["Se", "4j", 0.5, 0, 0.3541]], "relaxed_in": "r²SCAN+rVV10", "starting_structure": "a calculated one from the Alexandria database"}, "values": {"mean_charges_e": {"Mg": 1.66, "Pt": -0.55, "Se": -0.56}, "mean_basin_volumes_Å3": {"Mg": 6.1, "Pt": 25.2, "Se": 29.5}}, "ground_state": {"method": "r²SCAN+rVV10", "program": "our DFT code", "energy_above_hull_meV_per_atom": 168, "magnetic_order": "none"}, "notes_on_the_results": {"notes": ["The remaining notes are on the crystal's structure and ground state.", "The ground state's bands, in r²SCAN+rVV10, touch or overlap only slightly, and that functional can close a real gap."]}, "run_times": {"this_property": ["Our DFT code, r²SCAN+rVV10 single point with Bader charges (4 atoms, 2,560 k-points): 10 s on 16 vCPUs (AMD EPYC)."]}}